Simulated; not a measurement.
{"formula": "Hf2ON2", "space_group": "P1", "property": "point defect", "of": {"defect": "interstitial O"}, "method": {"name": "HSE06 supercell at one k-point, with the atoms held where r²SCAN left them after a search in PBEsol, and corrected for its size", "program": "VASP 6.6.1, with our DFT code for the band gap and the permittivities, and pydefect 0.10.1 for the correction"}, "notes": ["Charges from 0 to −2 were calculated, in a supercell of 80 atoms whose images lie 10.0 Å apart. There, at one mean-value k-point, away from Γ, VASP relaxed nine defect structures with PBEsol, and then, with r²SCAN, the best at each charge that the defect held. A relaxation stops, often at its first step in the second functional, once it is predicted to gain under 4 meV more in the first or 8 meV in the second, and that gain is counted. One that runs out of steps may have up to 50 meV left. The size correction (after Kumagai and Oba) uses a static permittivity of 24 to 26 by axis.", "VASP then ran HSE06 on three of the defect's structures and on the perfect cell, with the atoms held. Those are the states that were stable in r²SCAN or might become so, and the hybrid hasn't tested any other charge. The valence-band top is the perfect cell's highest level, moved by r²SCAN's step from its k-point to the true top, and the gap of 3.2 eV is HSE06's by our DFT code. These values leave out spin–orbit coupling, which hardly changes the ground state's gap.", "Only its likeliest places were calculated, so a lower one may have been missed. Only the nearest neighbours are listed, so longer bonds may be left out.", "The remaining notes are on the crystal's structure and ground state.", "The gap in r²SCAN is typically 20 to 30% too narrow, by our tests."], "caution": "Some of these results are doubtful; see the notes after them.", "values": {"host_band_gap_eV": 3.16, "stable_charges": [0, -2], "further_charges_may_be_stable": true, "transition_levels": [{"charges": "0/-2", "above_valence_band_eV": 0.78, "below_conduction_band_eV": 2.37}]}, "structure": {"cell": {"a": 8.684, "b": 8.703, "c": 8.708, "alpha": 109.33, "beta": 109.51, "gamma": 109.39}, "sites": [["Hf", "1a", 0, 0, 0], ["Hf", "1a", 0.0101, 0.5, 0.5016], ["Hf", "1a", 0.036, 0.2511, 0.7815], ["Hf", "1a", 0.2265, 0.4716, 0.2614], ["Hf", "1a", 0.2621, 0.2144, 0.4668], ["Hf", "1a", 0.2725, 0.7152, 0.9689], ["Hf", "1a", 0.3003, 0.0375, 0.7523], ["Hf", "1a", 0.4831, 0.7432, 0.7117], ["Hf", "1a", 0.5101, 0.001, 0.4894], ["Hf", "1a", 0.5303, 0.5073, 0.0077], ["Hf", "1a", 0.5488, 0.2533, 0.2856], ["Hf", "1a", 0.7275, 0.9585, 0.2493], ["Hf", "1a", 0.7551, 0.7825, 0.5299], ["Hf", "1a", 0.7696, 0.2968, 0.0369], ["Hf", "1a", 0.7929, 0.5306, 0.7409], ["Hf", "1a", 0.9803, 0.7546, 0.2206], ["O", "1a", 0.0552, 0.9895, 0.766], ["O", "1a", 0.0639, 0.7807, 0.0134], ["O", "1a", 0.2375, 0.7772, 0.7392], ["O", "1a", 0.2675, 0.2704, 0.7287], ["O", "1a", 0.2849, 0.238, 0.2262], ["O", "1a", 0.2885, 0.5127, 0.0482], ["O", "1a", 0.5558, 0.0291, 0.7769], ["O", "1a", 0.7884, 0.2304, 0.2672], ["N", "1a", 0.0089, 0.4627, 0.7349], ["N", "1a", 0.024, 0.5448, 0.2754], ["N", "1a", 0.2409, 0.9575, 0.475], ["N", "1a", 0.2532, 0.4657, 0.5156], ["N", "1a", 0.4645, 0.9669, 0.2257], ["N", "1a", 0.4765, 0.727, 0.45], ["N", "1a", 0.5003, 0.2602, 0.0321], ["N", "1a", 0.5177, 0.7343, 0.9622], ["N", "1a", 0.5436, 0.2743, 0.5446], ["N", "1a", 0.7433, 0.4907, 0.9544], ["N", "1a", 0.7447, 0.7663, 0.7746], ["N", "1a", 0.7518, 0.7271, 0.2706], ["N", "1a", 0.7752, 0.5336, 0.4843], ["N", "1a", 0.7886, 0.047, 0.5361], ["N", "1a", 0.9653, 0.2254, 0.984], ["N", "1a", 0.9786, 0.0157, 0.2351]], "relaxed_in": "r²SCAN", "starting_structure": "a calculated one from the Materials Project"}, "ground_state": {"method": "r²SCAN", "program": "our DFT code", "energy_above_hull_meV_per_atom": 6, "magnetic_order": "none"}, "notes_on_the_results": {"notes": ["As the Fermi level rises through the gap, the defect's charge goes from 0 to −2. (0/−2) lies 0.78 eV above the valence-band top and 2.37 eV below the conduction-band bottom. It takes more than one electron at once (negative U), and there the charge −1 lies 0.17 eV higher. No positive state was found to be stable in the gap.", "Counting from the valence-band top, the study from r²SCAN's energies, in the same gap, has (0/−2) at 0.65 eV.", "At a charge of −2, it has 4 Hf at 2.12 to 2.24 Å, 4 O at 2.43 to 2.51 Å and 2 N at 2.49 Å. At a charge of 0, it has 1 N at 1.47 Å.", "No run was made at a positive charge, since the search stops where PBEsol shows no level of the defect's own for more holes, so such a state isn't ruled out.", "HSE06 often makes so wide a gap too narrow, by a few tenths of an eV or, in the widest, by over 2 eV, so levels may lie further from one edge or both than is given, and one just inside the true gap may be missed.", "The remaining notes are on the crystal's structure and ground state.", "The crystal lies 6 meV per atom above another structure of this formula, one from the Materials Project in space group P1 too but with its atoms arranged differently."], "on_the_method": {"known_error": "This sort of defect wasn't checked systematically, but donors' levels deeper than 0.1 eV were 0.3 eV from measured ones on average, and anion vacancies' 0.5 eV."}}, "run_times": {"this_property": ["Our DFT code, r²SCAN single point (40 atoms, 3×3×3 k-mesh): 17 s on 16 vCPUs (AMD EPYC).", "Our DFT code, HSE06 single point with band energies (40 atoms, 3×3×3 k-mesh, bands at 3 k-points): 11 min on 32 vCPUs (Intel Xeon).", "Our DFT code, r²SCAN single point with band energies (40 atoms, 48 k-points, bands at 4 k-points): 1.7 min on 16 vCPUs (Intel Xeon).", "Our DFT code, r²SCAN DFPT Γ-point phonons, permittivity and Born charges with their ground state (40 atoms, 3×3×3 k-mesh, further k-points of its own for the field's response): 9.5 min on 16 vCPUs (AMD EPYC).", "pydefect, finite-size charge corrections, 16 runs: 2 to 4 s each on 4 vCPUs, summing to 47 s.", "Its runs, timed or not, include those on the perfect crystal, and the semilocal search for the defect's structures."]}}